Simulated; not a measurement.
{"formula": "CaPb2SnCl8", "space_group": "P2/m", "property": "relaxed structure and formation energy", "method": {"name": "r²SCAN+rVV10", "program": "dft"}, "notes": ["A learned potential took the relaxation's first steps, and DFT finished it. No distortion of lower symmetry was looked for, except any that an order of spins or orbitals brings, so the crystal may be unstable against one.", "The values with spin–orbit coupling rest on a further run, with no atom moved. All the others leave it out. In our tests on four compounds of Pb, formation energies lay 0.12 eV per atom below measured enthalpies on average without the coupling, and 0.03 below with it.", "The hull is built from a list of measured and predicted phases of these elements, in the same method. Most of those were relaxed by a learned potential and then loosely by DFT, which in a few left the potential's cell as it was.", "Without spin–orbit coupling, which lowers free atoms of Tl, Pb, Bi and Po, the cohesive energy is too high.", "A label such as Cl1 counts that element's sites, in the structure's order.", "The formation energy is relative to fcc Ca, fcc Pb, grey Sn and Cl₂ molecules.", "Our list of phases has no other structure of this formula, so none was compared.", "Without spin–orbit coupling, the gap in r²SCAN+rVV10 of a halide of Tl or Pb is typically about 10% too narrow.", "With spin–orbit coupling a gap in r²SCAN+rVV10 is usually too narrow, so it needn't be nearer the real one than the gap without."], "structure": {"cell": {"a": 6.422, "b": 8.576, "c": 6.568, "beta": 90.06}, "sites": [["Ca", "1a", 0, 0, 0], ["Pb", "2l", 0.5, 0.2466, 0.5], ["Sn", "1b", 0, 0.5, 0], ["Cl", "2m", 0.2405, 0, 0.6568], ["Cl", "2n", 0.2469, 0.5, 0.6468], ["Cl", "4o", 0.2397, 0.2421, 0.1411]], "relaxed_in": "r²SCAN+rVV10", "before_relaxation": {"source": "a calculated one from the Alexandria database", "space_group": "P2/m", "cell": {"a": 6.556, "b": 8.71, "c": 6.774, "beta": 90.22}, "sites": [["Ca", "1a", 0, 0, 0], ["Pb", "2l", 0.5, 0.2468, 0.5], ["Sn", "1b", 0, 0.5, 0], ["Cl", "2m", 0.2647, 0, 0.6804], ["Cl", "2n", 0.2697, 0.5, 0.6708], ["Cl", "4o", 0.2175, 0.2424, 0.164]]}}, "values": {"formation_energy_eV_per_atom": -1.677, "energy_above_hull_meV_per_atom": 61, "cohesive_energy_eV_per_atom": 3.54, "band_gap_eV": 3.19, "gap_is_direct": false, "least_direct_gap_eV": 3.52, "density_g_per_cm3": 3.93, "volume_Å3_per_atom": 30.15, "magnetic_order": "none", "formation_energy_with_spin_orbit_eV_per_atom": -1.621, "band_gap_with_spin_orbit_eV": 2.64, "least_direct_gap_with_spin_orbit_eV": 2.96, "dimensions_of_bonding": 3, "is_polar": false, "nearest_neighbours_Å": {"Ca–Cl": 2.73, "Sn–Cl": 2.81, "Pb–Cl": 2.88}, "neighbours": {"Ca": "6 Cl (2 at 2.73 and 4 at 2.75 Å) [CaCl₆ octahedron, angles 82 to 98°]", "Pb": "6 Cl (4 at 2.88 and 2 at 2.89 Å) [PbCl₆ octahedron, angles 82 to 96°]", "Sn": "6 Cl (2 at 2.81 and 4 at 2.85 Å) [SnCl₆ octahedron, angles 78 to 102°]", "Cl1": "1 Ca at 2.73 Å and 2 Pb at 2.88 Å", "Cl2": "1 Sn at 2.81 Å and 2 Pb at 2.88 Å", "Cl3": "1 Ca at 2.75 Å, 1 Sn at 2.85 Å and 1 Pb at 2.89 Å"}, "lowest_mixture_of_other_formulas": [{"formula": "PbCl2", "space_group": "Pnma", "share_of_atoms": 0.5, "formation_energy_eV_per_atom": -1.464, "structure_is_from": "the Materials Project"}, {"formula": "SnCl2", "space_group": "Pnma", "share_of_atoms": 0.25, "formation_energy_eV_per_atom": -1.218, "structure_is_from": "the Materials Project"}, {"formula": "CaCl2", "space_group": "Pbca", "share_of_atoms": 0.25, "formation_energy_eV_per_atom": -2.808, "structure_is_by_analogy": true}], "energy_above_that_mixture_meV_per_atom": 61}, "notes_on_the_results": {"notes": ["Through its 6 Cl, Ca shares edges with 2 Sn, and corners with 8 Pb. Through its 6 Cl, Pb shares edges with 2 Pb, and corners with 4 Ca and 4 Sn. Through its 6 Cl, Sn shares edges with 2 Ca, and corners with 8 Pb.", "The CaCl₂ in the mixture lies 10 meV per atom below a measured form, which is in space group Pnnm (COD 1011280).", "No moments survive from a start with parallel spins.", "The band gap is indirect, from the zone-boundary point k = (0, 0.5, 0) to a point near k = (0.27, 0, 0). The least direct gap lies at a point near k = (0.15, 0, −0.06). Here k is in the reciprocal axes of the conventional cell."], "on_the_method": {"known_error": "On compounds with a large volume per atom in our tests, it missed measured formation enthalpies by 0.06 eV per atom and volumes by 1.7% on average. Its competing phases and elements may have used any of our builds. Put on one zero, their energies agreed within 0.13 meV per atom in nine of ten, but about one magnetic run in fifty ended in another state."}}, "run_times": {"relaxation_and_ground_state": ["The learned potential PET-MAD, first guess at the structure, which DFT may not use (12 atoms): 9 s on 4 vCPUs (AMD EPYC).", "r²SCAN+rVV10 single point, 2 runs (12 atoms): 9 s (3×3×3 k-mesh) and 25 s (36 k-points, spin-polarised) on 4 vCPUs (Intel Xeon).", "r²SCAN+rVV10 single point (12 atoms, 96 k-points): 7 s on 16 vCPUs (Intel Xeon).", "r²SCAN+rVV10 relaxation (12 atoms, 36 k-points, 6 steps): 11 s on 16 vCPUs (Intel Xeon).", "r²SCAN+rVV10 single point with band energies, 3 runs (12 atoms, 36 k-points): from 7 s (bands at 39 k-points) to 16 s (bands at 90 k-points) on 16 vCPUs (Intel Xeon), summing to 31 s.", "r²SCAN+rVV10 single point with band energies (12 atoms, 36 k-points, bands at 20 k-points): 20 s on 4 vCPUs (Intel Xeon).", "r²SCAN+rVV10+SOC single point with band energies, 2 runs (12 atoms, 3×3×3 k-mesh): 13 s (bands at 14 k-points) and 16 s (with a search for the band edges over many further k-points) on 16 vCPUs (Intel Xeon).", "Together these used 25 vCPU-minutes."]}}